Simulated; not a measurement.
{"formula": "Sc6Ni16Al7", "space_group": "Fm-3m", "property": "Bader charges", "method": {"name": "r²SCAN, with Bader's analysis of the density", "program": "our DFT code", "known_error": "In our tests on over 100 crystals, our DFT code's and VASP's mean charges of an element differed by 0.01 e in the median, and by about 0.3 e at most, in perchlorates, where our DFT code's match a calculation with all the electrons."}, "notes": ["Sites are numbered by element in the order of the structure's list, and are given only where an element's atoms differ by 0.05 e or more.", "A Bader charge is not an oxidation state: in a salt it's usually smaller, and in an alloy it also counts how the atoms share the space.", "Our own script averages the atoms' charges, and gives any maximum of the density on a bond between two like atoms of a non-metal or metalloid to those atoms.", "Electrons between the atoms, as in an electride, count as an atom's unless the density has a maximum there."], "structure": {"cell": {"a": 11.626}, "sites": [["Sc", "24e", 0.2838, 0, 0], ["Ni", "32f", 0.1218, 0.1218, 0.1218], ["Ni", "32f", 0.3287, 0.3287, 0.3287], ["Al", "4a", 0, 0, 0], ["Al", "24d", 0, 0.25, 0.25]], "relaxed_in": "r²SCAN", "starting_structure": "a calculated one from the Alexandria database"}, "values": {"mean_charges_e": {"Sc": 1.56, "Ni": -1.32, "Al": 1.69}, "charges_of_unlike_sites_e": {"Ni1": -1.1, "Ni2": -1.55}, "mean_basin_volumes_Å3": {"Sc": 11.5, "Ni": 17.3, "Al": 6.7}}, "ground_state": {"method": "r²SCAN", "program": "our DFT code", "energy_above_hull_meV_per_atom": 0, "magnetic_order": "none"}, "run_times": {"this_property": ["Our DFT code, r²SCAN single point with Bader charges (29 atoms, 6×6×6 k-mesh): 1.8 min on 4 vCPUs (Intel Xeon)."]}}